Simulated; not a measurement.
{"series": "Core levels of the products of the adsorption of HF on wurtzite ZnO(10-10)", "what_changes": "how the surface is ended", "about": "These values are gathered from the members' own records, and the series may have further members that aren't given here. A pair of members is compared in the methods that have both. The methods disagree on it if two put it in opposite orders, each by more than any stated margin, and it's otherwise too close to tell if one is within that margin. Signs are counted likewise. A percentage is null where the mean size is within the margin. Agreement between methods doesn't show that they're right.", "quantities": [{"quantity": "F 1s binding energy from the clean face's vacuum level, in eV", "methods_and_checks": ["Plane-wave PAW DFT in VASP 6.6.1, as the difference of total energies with and without a core hole, corrected on a surface for the hole's periodic images. Each functional takes the same structure, which r²SCAN+rVV10 in our DFT code relaxed, mostly from a learned potential's proposal. Each element's binding energies are tied to one measured line, so the functionals' agreement on their size shows little, and it's their changes between members that test them. The runs have a frozen core, and on our test molecules r²SCAN's 2p shifts of Al, Si, P and S were on average 6 to 7% larger than all-electron PySCF's, by up to 0.6 eV, and some metals' were off by as large a share or more. A small shift whose initial- and final-state parts nearly cancel can be off by a larger one. A member with unlike atoms of an element gives the sort that its note names. Unless the quantity names an element, that atom can be of another element from one member to the next, as the one that binds comes first. Outside metals each face has its own zero, its vacuum level, so a change of binding energy between faces includes that of their potentials, and spectra wouldn't show it as it stands. Members can differ in their site and coverage, and their own records have the known errors."], "members": [{"member": "bare wurtzite ZnO(10-10)", "note": "1s of F, bonded to 2 Zn of the surface; its sort is unchecked against measurements", "r²SCAN": 688.88, "HSE06": 688.77, "PBEsol": 688.9}, {"member": "fluorinated wurtzite ZnO(10-10), with 11.9 F per nm²", "note": "1s of F, bonded to 3 Zn of the surface; its sort is unchecked against measurements", "r²SCAN": 691.53, "HSE06": 691.55, "PBEsol": 691.33}], "agreement": {"margin": 0.1, "all methods": {"on_each_member's_sign": {"agree": 2, "disagree": 0}, "on_each_pair's_order": {"agree": 1, "disagree": 0}}, "HSE06 against r²SCAN": {"on_each_member's_sign": {"agree": 2, "disagree": 0}, "on_each_pair's_order": {"agree": 1, "disagree": 0}, "mean_difference": -0.045, "mean_absolute_difference_as_percent_of_the_mean_size": 0.0, "mean_absolute_difference_in_changes_between_members_as_percent_of_their_mean_size": 4.9}, "PBEsol against r²SCAN": {"on_each_member's_sign": {"agree": 2, "disagree": 0}, "on_each_pair's_order": {"agree": 1, "disagree": 0}, "mean_difference": -0.09, "mean_absolute_difference_as_percent_of_the_mean_size": 0.0, "mean_absolute_difference_in_changes_between_members_as_percent_of_their_mean_size": 8.3}}}, {"quantity": "shift from free HF's F bonded to H, in eV", "methods_and_checks": ["Plane-wave PAW DFT in VASP 6.6.1, as the difference of total energies with and without a core hole, corrected on a surface for the hole's periodic images. Each functional takes the same structure, which r²SCAN+rVV10 in our DFT code relaxed, mostly from a learned potential's proposal. Each element's binding energies are tied to one measured line, so the functionals' agreement on their size shows little, and it's their changes between members that test them. The runs have a frozen core, and on our test molecules r²SCAN's 2p shifts of Al, Si, P and S were on average 6 to 7% larger than all-electron PySCF's, by up to 0.6 eV, and some metals' were off by as large a share or more. A small shift whose initial- and final-state parts nearly cancel can be off by a larger one. A member with unlike atoms of an element gives the sort that its note names. Unless the quantity names an element, that atom can be of another element from one member to the next, as the one that binds comes first. Outside metals each face has its own zero, its vacuum level, so a change of binding energy between faces includes that of their potentials, and spectra wouldn't show it as it stands. Members can differ in their site and coverage, and their own records have the known errors."], "members": [{"member": "bare wurtzite ZnO(10-10)", "note": "1s of F, bonded to 2 Zn of the surface; counted from free HF's F bonded to H; its sort is unchecked against measurements", "r²SCAN": -5.43, "HSE06": -5.54, "PBEsol": -5.41}, {"member": "fluorinated wurtzite ZnO(10-10), with 11.9 F per nm²", "note": "1s of F, bonded to 3 Zn of the surface; counted from free HF's F bonded to H; its sort is unchecked against measurements", "r²SCAN": -2.78, "HSE06": -2.76, "PBEsol": -2.98}], "agreement": {"margin": 0.1, "all methods": {"on_each_member's_sign": {"agree": 2, "disagree": 0}, "on_each_pair's_order": {"agree": 1, "disagree": 0}}, "HSE06 against r²SCAN": {"on_each_member's_sign": {"agree": 2, "disagree": 0}, "on_each_pair's_order": {"agree": 1, "disagree": 0}, "mean_difference": -0.045, "mean_absolute_difference_as_percent_of_the_mean_size": 1.6, "mean_absolute_difference_in_changes_between_members_as_percent_of_their_mean_size": 4.9}, "PBEsol against r²SCAN": {"on_each_member's_sign": {"agree": 2, "disagree": 0}, "on_each_pair's_order": {"agree": 1, "disagree": 0}, "mean_difference": -0.09, "mean_absolute_difference_as_percent_of_the_mean_size": 2.7, "mean_absolute_difference_in_changes_between_members_as_percent_of_their_mean_size": 8.3}}}, {"quantity": "shift from the substrate's own line, of a surface atom that the species has changed, in eV", "methods_and_checks": ["Plane-wave PAW DFT in VASP 6.6.1, as the difference of total energies with and without a core hole, corrected on a surface for the hole's periodic images. Each functional takes the same structure, which r²SCAN+rVV10 in our DFT code relaxed, mostly from a learned potential's proposal. Each element's binding energies are tied to one measured line, so the functionals' agreement on their size shows little, and it's their changes between members that test them. The runs have a frozen core, and on our test molecules r²SCAN's 2p shifts of Al, Si, P and S were on average 6 to 7% larger than all-electron PySCF's, by up to 0.6 eV, and some metals' were off by as large a share or more. A small shift whose initial- and final-state parts nearly cancel can be off by a larger one. A member with unlike atoms of an element gives the sort that its note names. Unless the quantity names an element, that atom can be of another element from one member to the next, as the one that binds comes first. Outside metals each face has its own zero, its vacuum level, so a change of binding energy between faces includes that of their potentials, and spectra wouldn't show it as it stands. Members can differ in their site and coverage, and their own records have the known errors."], "members": [{"member": "bare wurtzite ZnO(10-10)", "note": "2p3/2 of surface Zn bonded to 3 O, and to F of the species; the mean of 1 at 0.29 and 1 at 0.79 in r²SCAN; its sort is unchecked against measurements", "r²SCAN": 0.54, "HSE06": 0.58, "PBEsol": 0.5}, {"member": "fluorinated wurtzite ZnO(10-10), with 11.9 F per nm²", "note": "2p3/2 of surface Zn bonded to 2 O and 2 F, and to F of the species; its sort is unchecked against measurements", "r²SCAN": 0.84, "HSE06": 0.88, "PBEsol": 0.72}], "agreement": {"margin": 0.1, "all methods": {"on_each_member's_sign": {"agree": 2, "disagree": 0}, "on_each_pair's_order": {"agree": 1, "disagree": 0}}, "HSE06 against r²SCAN": {"on_each_member's_sign": {"agree": 2, "disagree": 0}, "on_each_pair's_order": {"agree": 1, "disagree": 0}, "mean_difference": 0.04, "mean_absolute_difference_as_percent_of_the_mean_size": 5.8, "mean_absolute_difference_in_changes_between_members_as_percent_of_their_mean_size": 0.0}, "PBEsol against r²SCAN": {"on_each_member's_sign": {"agree": 2, "disagree": 0}, "on_each_pair's_order": {"agree": 1, "disagree": 0}, "mean_difference": -0.08, "mean_absolute_difference_as_percent_of_the_mean_size": 11.6, "mean_absolute_difference_in_changes_between_members_as_percent_of_their_mean_size": 26.7}}}]}